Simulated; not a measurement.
{"formula": "CeAg3F7", "space_group": "Cm", "property": "effective masses", "method": {"name": "r²SCAN without spin–orbit coupling or phonons, as the bare bands' conductivity masses, averaged over each edge's carriers at 300 K", "program": "The DFT code and BoltzTraP2 26.3.1"}, "notes": ["A carrier's mass is the harmonic mean over directions.", "The distance to the next band is the least at one k-point, among the states within 0.1 eV of the edge.", "Values are capped at 50 mₑ. A heavier mass is only rough, and the interpolation's noise can make it far too light.", "Coordinates of k are in the reciprocal axes of the conventional cell.", "The remaining notes are on the crystal's structure and ground state.", "r²SCAN puts Cu's and Ag's filled d levels too high, so such a compound's gap is typically 1 to 2 eV too narrow, and can close."], "caution": "Some of these results are doubtful; see the notes after them.", "values": {"electron_mass_mₑ": "over 50", "electron_masses_by_direction_mₑ": {"at 3° from [10−1]": "over 50", "along b": "over 50", "at 14° from [101]": "over 50"}, "electron_density_of_states_mass_mₑ": 48, "effective_density_of_conduction_states_at_300_K_per_cm3": 8.4e+21, "conduction_bottom_at": "zone-boundary point k = (1, 0, −0.5)", "distance_to_the_next_conduction_band_eV": 0.09, "hole_mass_mₑ": 12, "hole_masses_by_direction_mₑ": {"along c": 5.9, "along b": 12, "normal to the bc plane": "over 50"}, "hole_density_of_states_mass_mₑ": 16, "effective_density_of_valence_states_at_300_K_per_cm3": 1.6e+21, "valence_top_at": "near k = (0, 0.49, 0)", "distance_to_the_next_valence_band_eV": 0.02}, "structure": {"cell": {"a": 8.184, "b": 7.814, "c": 6.959, "beta": 126.8}, "sites": [["Ag", "2a", 0, 0, 0], ["Ag", "4b", 0.0072, 0.235, 0.5058], ["Ce", "2a", 0.5201, 0, 0.978], ["F", "2a", 0.2075, 0, 0.8783], ["F", "2a", 0.6185, 0, 0.7363], ["F", "2a", 0.8673, 0, 0.2271], ["F", "4b", 0.0959, 0.2953, 0.2379], ["F", "4b", 0.3846, 0.2317, 0.7461]], "relaxed_in": "r²SCAN", "starting_structure": "a calculated one from the Alexandria database"}, "ground_state": {"method": "r²SCAN", "program": "dft", "energy_above_hull_meV_per_atom": 35, "magnetic_order": "none"}, "notes_on_the_results": {"notes": ["Electrons, whose edge lies at the zone-boundary point k = (1, 0, −0.5): 460 mₑ at 3° from [10−1], 690 along b and 1600 at 14° from [101], with a harmonic mean of 710. Their density-of-states mass, with all bands and valleys, is 48.0 mₑ. At the edge's own wavevector, the next band lies 0.11 eV higher. Among the states within 0.1 eV of the edge, that vertical distance falls to about 0.09 eV.", "Holes, whose edge lies at a point near k = (0, 0.49, 0): 5.89 mₑ along c, 12.3 along b and 140 normal to the bc plane, with a harmonic mean of 11.6. Their density-of-states mass, with all bands and valleys, is 16.0 mₑ. At the edge's own wavevector, the next band lies 0.22 eV lower. Among the states within 0.1 eV of the edge, that vertical distance falls to about 0.02 eV.", "The gap of these bands, 0.91 eV, is well under HSE06's with spin–orbit coupling, 2.21, so their edges may be other states than the real ones, or have other shapes.", "The conduction band may be cerium's 4f, which r²SCAN misplaces."], "on_the_method": {"known_error": "We have no test on bands as narrow as its electrons' and holes', whose masses depend strongly on the functional, and whose real carriers often hop as small polarons."}}, "run_times": {"this_property": ["r²SCAN single point with band energies, 4 runs (11 atoms, 128 k-points): from 16 s (bands at 89 k-points) to 62 s (bands at 320 k-points) on 16 vCPUs (Intel Xeon), summing to 3.2 min.", "r²SCAN single point with band energies (11 atoms, 128 k-points, bands at 1 k-point): 25 s on 4 vCPUs (Intel Xeon).", "BoltzTraP2, band interpolation and Boltzmann transport (11 atoms, 12 bands, 345 irreducible k-points): 6 s on 4 vCPUs (AMD EPYC).", "Together these used 54 vCPU-minutes."]}}